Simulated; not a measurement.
{"step": "SiH2Cl2* → SiHCl2* + H*", "covered_by": "CH3O*, 12 in the cell, or 7.8 a nm²", "face": "NbSi₂(10-12)", "about": "Part of a network of reactions for the thermal atomic layer deposition of NbSi2 on itself. The slab was cut from the crystal at rev-vdW-DF2's lattice (a = 4.810, c = 6.607 Å), and is 7.6 Å thick, with its lowest 52% of atoms held and Si outermost. In rev-vdW-DF2 it had the lowest surface energy, by only 1 to 3%, of 24 endings of 6 low-index faces that aren't polar, each in its smallest cell, at chemical potentials midway between those of the film's equilibria with its two neighbouring solids. In rev-vdW-DF2's tests of this slab with Cl, CO and an adatom, a finer k-mesh than the energies' moved an energy of adsorption by up to 0.006 eV (0.5%), a wider cell (where the site was the same) by 0.01 eV (1.0%), and more held layers by 0.03 eV (2.5%), where the percentages are of those energies' mean size.", "method": "Plane-wave PAW DFT in our DFT code. rev-vdW-DF2 made the structures and vibrations, from starts that learned potentials proposed, and r²SCAN+rVV10, optB88-vdW and RPBE are single points on those structures. optB88-vdW is close kin to rev-vdW-DF2, so their agreement shows little. RPBE has no dispersion, so it binds large fragments too weakly, to the slab and to each other. A star marks what is adsorbed. Energies are electronic, with no zero-point energy unless they say so. PET-MAD ran with D3 dispersion. The slab is Nb27Si60, with its lowest 45 atoms held, in a cell of 1.53 nm² by 25 Å, with a dipole correction. Its k-mesh is 2×2 shifted for structures and 3×3 shifted for energies, which are extrapolated from a Gaussian smearing of 0.2 eV. Each energy had a search for lower electronic states. rev-vdW-DF2's also tested for a magnet, and the other methods have spin only where it found one. In a bond or a structure the slab's atoms are marked (s) and the layer's (l), and z is from the slab's highest atom under the layer alone. Atoms count as bonded within 1.22 times the sum of their covalent radii plus 0.1 Å, and hollows of different stacking aren't told apart. Wavenumbers are with the slab held still, so by the reduced mass the stretch of a bond to one of its atoms is too low, by up to about half where that atom is much the lighter. The layer is held still too, so the stretch of a heavy atom's bond to one of its light atoms can be several times too low. The layer's copies are spectators, and whatever the equation names is added to them. Every structure has that same count, which stay whole on the slab but are arranged anew, and its energy is taken against the layer alone, as its own search arranged it, which needn't be the lowest way. What is added can squeeze the spectators into the rest of a small cell, which can cost more than on a wide face at this coverage. Only a metal atom that is added, bare or in a complex, may bond to spectators, and not if one of its ligands is their like. Any other bond to one counts as another species, and so as another step. Whether such a layer would form, or last at a process's temperature, isn't tested here. Each reactant and product is at its lowest found, in a cell of its own with the whole layer. But SiH2Cl2* was sought by landing the free molecule, so a lower form may lie behind a barrier. A path may pass through such a form, and the values still count from the given one.", "the_layer_alone_in_rev-vdW-DF2": {"copies_by_their_bonds": {"O to 1 Nb and 1 Si": 9, "O to 1 Si": 3}, "it_rebuilds_the_face": "It moves atoms of the slab by up to about 1.1 Å."}, "search": "The learned potential PET-MAD began 18 scans and 40 guesses with the bonds half made, tried tops in 64 further arrangements of the spectators, and refined the lowest. DFT tried 2 of its lowest paths, and a lower one may exist. Moves between sites, of the spectators too, are taken to be faster than the step.", "known_errors": ["Against 15 barriers of small molecules on Ru, Rh, Ir and NiAl, derived from measurements (three are those of functionals that match molecular beams, one of them RPBE), the mean absolute error was 0.41 eV (46% of the mean size) in rev-vdW-DF2, 0.50 (55%) in r²SCAN+rVV10, 0.35 (39%) in optB88-vdW and 0.16 (18%) in RPBE. On average rev-vdW-DF2 put the 7 from the gas 0.56 eV (77%) too low, the 5 splittings on the surface 0.29 eV (31%) too low and the 3 recombinations 0.28 eV (22%) too high. In rev-vdW-DF2, 29 differences between them of over 0.2 eV (0.87 on average) were 58% off, and 86% had the right sign. So rev-vdW-DF2 missed our pass mark (0.2 eV and 25%, with differences under 50% off and 85% right in sign). RPBE met it. Trends between faces are barely tested. No measured case had a halogen, a precursor or a large ligand, or was on Mo or a silicide.", "That check is of clean faces. Among spectators only two values were checked, water's binding among O on Ru and CO's barrier to burning among O on Rh (with 0.44 of a layer, against the measured 0.5), and the mean absolute error was 0.18 eV (20% of the mean size) in rev-vdW-DF2, 0.33 (37%) in r²SCAN+rVV10, 0.18 (21%) in optB88-vdW and 0.27 (30%) in RPBE. These are too few for a pass.", "A lower arrangement may exist. A fragment that is no step's reactant has seldom had such a start.", "Of 161 random states and tops on covered faces, a search twice as long from another seed found one lower by over 0.1 eV for 29 (18%), by 1.12 eV at most, and only a higher one for 25. It found one for 1 of the 2 that had none.", "In 14 random cases with no spin in the narrower cells, VASP's r²SCAN+rVV10 gave the saddles' heights over their two ends within 0.008 eV of this program's on average (1.0% of their mean size), and 0.04 eV at worst."], "outcome": "The top is a saddle that was converged on DFT's forces, with a negative curvature along its mode. DFT relaxations from its two sides gave the structures before and after it. Those could stop at 0.05 eV/Å, so either may be a shelf and no true minimum.", "top_above_the_reactants_eV": {"covered": {"rev-vdW-DF2": 1.39, "r²SCAN+rVV10": 1.5, "optB88-vdW": 1.57, "RPBE": 2.77, "range": "1.38 eV, 76% of their mean size (0.18 eV without RPBE)"}, "clean": {"rev-vdW-DF2": 0.02, "r²SCAN+rVV10": 0.03, "optB88-vdW": 0.04, "RPBE": 0.03}}, "top_above_the_free_molecule_eV": {"covered": {"rev-vdW-DF2": 1.11, "r²SCAN+rVV10": 1.21, "optB88-vdW": 1.18, "RPBE": 2.9, "range": "1.79 eV, 112% of their mean size (0.10 eV without RPBE)", "signs": "agree"}, "clean": {"rev-vdW-DF2": -0.92, "r²SCAN+rVV10": -0.9, "optB88-vdW": -0.75, "RPBE": 0.01}}, "top_above_the_products_eV": {"covered": {"rev-vdW-DF2": 0.66, "r²SCAN+rVV10": 0.79, "optB88-vdW": 0.78, "RPBE": 0.65, "range": "0.14 eV, 19% of their mean size (0.13 eV without RPBE)"}, "clean": {"rev-vdW-DF2": 0.43, "r²SCAN+rVV10": 0.55, "optB88-vdW": 0.53, "RPBE": 0.46}}, "reaction_energy_eV": {"covered": {"rev-vdW-DF2": 0.72, "r²SCAN+rVV10": 0.71, "optB88-vdW": 0.79, "RPBE": 2.11, "range": "1.40 eV, 129% of their mean size (0.08 eV without RPBE)", "signs": "agree"}, "clean": {"rev-vdW-DF2": -0.41, "r²SCAN+rVV10": -0.52, "optB88-vdW": -0.5, "RPBE": -0.42}}, "rise_of_the_top_from_the_clean_face_eV": {"rev-vdW-DF2": 2.03, "r²SCAN+rVV10": 2.12, "optB88-vdW": 1.93, "RPBE": 2.89, "range": "0.96 eV, 43% of their mean size (0.19 eV without RPBE)", "signs": "agree"}, "rates": {"about": "By transition-state theory, at kT/h over the highest in free energy of the top and the two sides, with no tunnelling, diffusion or count of equivalent paths. Where two fragments meet, a constant is per site, and is to be multiplied by both coverages. The adsorbate's atoms vibrate harmonically on a rigid slab, with imaginary modes and those under 50 cm⁻¹ raised to that, which understates the entropy of what is loosely bound. They leave out the layer's own vibrations and the entropy of its arrangements.", "°C": [200, 300, 400], "forward": {"rev-vdW-DF2_zero_point_change_to_the_top_eV": -0.07, "rev-vdW-DF2_prefactor_over_the_top_at_300_°C_per_s": "2.1e+10", "log10_rate_constant_per_s": {"rev-vdW-DF2": [-3.7, -1.3, 0.4], "r²SCAN+rVV10": [-4.9, -2.3, -0.4], "optB88-vdW": [-5.7, -2.9, -1.0], "RPBE": [-18.4, -13.4, -9.9], "range": [14.7, 12.1, 10.3], "range_without_RPBE": [2.0, 1.6, 1.4]}}, "backward": {"rev-vdW-DF2_zero_point_change_to_the_top_eV": -0.05, "rev-vdW-DF2_prefactor_over_the_top_at_300_°C_per_s": "1.9e+12", "log10_rate_constant_per_s": {"rev-vdW-DF2": [5.7, 6.9, 7.7], "r²SCAN+rVV10": [4.3, 5.7, 6.7], "optB88-vdW": [4.4, 5.8, 6.8], "RPBE": [5.8, 7.0, 7.8], "range": [1.5, 1.3, 1.1], "range_without_RPBE": [1.4, 1.2, 1.0]}}, "from_the_gas": {"about": "Of an ideal gas that is trapped at every collision, and then either leaves or takes this step, on 15 sites a nm². It assumes a free way to where the path begins, which may be a ready hole in the layer, so the real chance may be orders of magnitude lower.", "collisions_per_site_and_s_at_10_Pa": [8000.0, 7300.0, 6700.0], "log10_chance_per_collision_if_the_way_in_is_free": {"rev-vdW-DF2": [-17.0, -14.9, -13.3], "r²SCAN+rVV10": [-18.1, -15.8, -14.1], "optB88-vdW": [-17.7, -15.4, -13.8], "RPBE": [-36.1, -30.6, -26.8], "range": [19.1, 15.7, 13.5], "range_without_RPBE": [1.1, 0.9, 0.8]}}}, "in_rev-vdW-DF2": {"apart": {"SiH2Cl2*": "it lies clear of the slab", "SiHCl2*": "Si to 1 Nb and 1 Si", "H*": "H to 1 Nb and 1 Si"}, "along_the_path": {"before": {"eV_against_the_top_on_the_structures_mesh": 0.0, "parting_Si2–H4_Å": 1.82, "bonded": "Si to 2 Nb and 2 Si; H to 1 Nb (×2); Cl to 1 Si"}, "top": {"eV_against_the_top_on_the_structures_mesh": 0.0, "parting_Si2–H4_Å": 1.88, "bonded": "Si to 2 Nb and 2 Si; H to 1 Nb (×2); Cl to 1 Si"}, "after": {"eV_against_the_top_on_the_structures_mesh": -0.36, "parting_Si2–H4_Å": 3.02, "bonded": "Si to 2 Nb and 2 Si; H to 1 Nb; H to 2 Nb"}}, "at_the_top": {"bonds_to_the_slab_Å": {"Si2–Nb(s)": [2.47, 2.89], "Si2–Si(s)": [2.65, 2.9], "H3–Nb(s)": [1.96], "H4–Nb(s)": [1.83], "Cl5–Si(s)": [2.72]}, "own_bonds_Å": {"Cl1–Si2": 2.16, "Si2–H3": 1.61, "Si2–H4": 1.88, "Si2–Cl5": 2.18}, "bader_charge_e": -0.78, "bader_charges_e": {"Cl1": -0.73, "Si2": 1.6, "H3": -0.6, "H4": -0.35, "Cl5": -0.69}, "work_function_eV": {"the_layer_alone": 2.75, "with_it": 3.34}, "wavenumbers_cm-1": "94 115 144 151 161 194 264 313 375 453 588 615 1303 1522 1690", "to_the_nearest_spectators_Å": ["Cl1–H(l) 2.47", "Cl5–H(l) 2.58", "Cl5–H(l) 2.60"], "structure_Å": "Cl1 0.00 0.00 2.47; Si2 -0.99 -0.30 0.58; H3 -0.53 -1.84 0.53; H4 -1.48 1.42 -0.02; Cl5 -2.89 -0.48 1.63; Nb(s) -1.03 0.75 -1.66; Nb(s) 0.37 -2.13 -1.19; Si(s) -3.41 -0.31 -1.03; Si(s) 1.31 0.23 -0.63; H(l) 1.50 -1.93 2.11; H(l) -4.25 -2.65 1.95; H(l) -1.65 -2.37 2.94"}}, "notes": ["SiH2Cl2* is bound differently on the clean face (Si to 2 Nb and 1 Si; H to 1 Nb (×2)), so the two faces' values are of unlike states.", "In RPBE the reactant lies above the free molecule at this structure, so barriers and rates from that state mean little there."], "doubts": ["Some of these results are doubtful; see the notes after them."], "notes_on_the_results": {"doubts": ["SiH2Cl2*, with the layer, moves an atom of the slab by about 1.07 Å, so it doesn't simply lie on the face as that was cut.", "In rev-vdW-DF2 1 of 5 starts of SiH2Cl2* didn't stay as they were. The lowest of those became SiHCl2* + H*, 1.68 eV above the given state, which may be short-lived.", "On PET-MAD 32 of 112 starts of SiH2Cl2* broke up, so it may split where it reaches the slab, as most of those starts put it in a ready hole in the layer. Its state is only the lowest that stayed whole.", "In rev-vdW-DF2 1 of 3 starts of SiH2Cl2* on the clean face didn't stay as they were. The lowest of those became SiHCl2* + H*, 0.22 eV above the given state, which may be short-lived.", "SiHCl2*, with the layer, moves an atom of the slab by about 1.11 Å, so it doesn't simply lie on the face as that was cut.", "H*, with the layer, moves an atom of the slab by about 1.09 Å, so it doesn't simply lie on the face as that was cut.", "On a rigid slab the saddle has no imaginary mode, so its lowest one is left out of the rates.", "The top, with the layer, moves an atom of the slab by about 1.11 Å, so it doesn't simply lie on the face as that was cut."]}, "run_times": ["a search for a fragment's layers with the learned potential PET-MAD (197 atoms): 9,747 s on 16 vCPUs (AMD EPYC).", "anneals by molecular dynamics, and relaxations with a learned potential, and not DFT (147 atoms): 68 s on one shared H100.", "relaxations with a learned potential, and not DFT (147 atoms): 2 s on one shared H100.", "rev-vdW-DF2 relaxation of a slab in our DFT code, 5 runs (147 atoms): 166 to 834 s each on 16 vCPUs (AMD EPYC, Intel Xeon).", "rev-vdW-DF2 single point on a slab in our DFT code, with a search for lower electronic states, 3 runs (147 to 152 atoms): 52 to 472 s each on 16 vCPUs (AMD EPYC, Intel Xeon).", "a search for a fragment's poses with the learned potential PET-MAD (92 atoms): 770 s on 16 vCPUs (AMD EPYC).", "a search for a step's saddles with the learned potential PET-MAD, 2 runs (92 to 152 atoms): 574 to 2,118 s each on 16 vCPUs (AMD EPYC).", "a search for a fragment's poses among spectators with the learned potential PET-MAD (152 atoms): 3,903 s on 16 vCPUs (Intel Xeon).", "rev-vdW-DF2 search for a saddle and its ends in our DFT code, with the learned potential PET-MAD choosing the steps (152 atoms): 552 s on 16 vCPUs (AMD EPYC).", "r²SCAN+rVV10 single point on a slab in our DFT code, with a search for lower electronic states, 2 runs (147 to 152 atoms): 288 to 360 s each on 16 vCPUs (AMD EPYC, Intel Xeon).", "optB88-vdW single point on a slab in our DFT code, with a search for lower electronic states, 2 runs (147 to 152 atoms): 86 to 102 s each on 16 vCPUs (AMD EPYC, Intel Xeon).", "RPBE single point on a slab in our DFT code, with a search for lower electronic states, 2 runs (147 to 152 atoms): 66 to 70 s each on 16 vCPUs (AMD EPYC, Intel Xeon).", "rev-vdW-DF2 force constants of an adsorbate by finite differences in our DFT code (152 atoms): 413 s on 16 vCPUs (AMD EPYC)."]}